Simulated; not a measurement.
{"formula": "SrPdTeO6", "space_group": "P312", "property": "Seebeck coefficient against doping and temperature", "of": {"carriers": "holes"}, "method": {"name": "Boltzmann equation at a constant relaxation time, on HSE06's bands with spin–orbit coupling, as our own script fitted them to its levels and r²SCAN's", "program": "The DFT code and BoltzTraP2 26.3.1", "known_error": "In our only tests with gaps over 1 eV in r²SCAN, on three oxides and TiCoSb, whose gaps reach 2.2 eV, it fell short of all 14 measured coefficients, typically by a third."}, "notes": ["BoltzTraP2 interpolated the bands from 62 k-points that symmetry leaves distinct, and misses further points near the edges by about 2 meV.", "Each mass is that of one parabolic band with as many holes and the same conductivity or Seebeck coefficient.", "The values without an axis are for grains of all orientations side by side.", "While one sign of carrier conducts, the coefficient depends on how the relaxation time changes with energy, and not on its length. The second set of values has scattering in proportion to the density of states, which in doped crystals missed measurements by more, nearly always falling short, and sometimes had the wrong sign.", "Doping only moves the Fermi level in the static crystal's bands, which is crude at 10²¹ per cm³. Phonon drag and polarons are left out, and whether the crystal can be so doped or so heated isn't calculated.", "The remaining notes are on the crystal's structure and ground state.", "In our tests on compounds of Rh, Ir, Pd, Pt or Au with oxygen or a halogen, the gap in r²SCAN was typically 30 to 50% narrower than HSE06's, which may itself be too wide."], "caution": "Some of these results are doubtful; see the notes after them.", "values": {"net_doping_per_cm3": [1e+18, 1e+19, 1e+20, 1e+21], "seebeck_coefficient_microvolt_per_K": {"300 K": [633, 436, 246, 106], "600 K": [752, 553, 358, 178], "900 K": [809, 611, 413, 222]}, "seebeck_coefficient_with_scattering_by_density_of_states_microvolt_per_K": {"300 K": [556, 359, 171, 20], "600 K": [662, 463, 267, 89], "900 K": [728, 530, 332, 145]}, "seebeck_coefficient_by_axis_microvolt_per_K": {"a": {"300 K": [633, 436, 246, 104], "600 K": [752, 554, 358, 179], "900 K": [810, 612, 414, 223]}, "c": {"300 K": [632, 435, 246, 112], "600 K": [751, 553, 357, 176], "900 K": [807, 609, 411, 219]}}, "conductivity_over_relaxation_time_1e18_per_ohm_m_s": {"300 K": [0.0088, 0.088, 0.85, 6.6], "600 K": [0.0059, 0.059, 0.58, 4.9], "900 K": [0.0042, 0.042, 0.42, 3.8]}, "conductivity_over_relaxation_time_by_axis_1e18_per_ohm_m_s": {"a": {"300 K": [0.0097, 0.097, 0.94, 7.2], "600 K": [0.0065, 0.065, 0.64, 5.4], "900 K": [0.0047, 0.047, 0.46, 4.2]}, "c": {"300 K": [0.007, 0.069, 0.67, 5.3], "600 K": [0.0047, 0.047, 0.46, 3.9], "900 K": [0.0033, 0.033, 0.33, 3.0]}}, "fermi_level_below_the_valence_band_top_eV": {"300 K": [-0.12, -0.06, 0.0, 0.1], "600 K": [-0.32, -0.2, -0.08, 0.05], "900 K": [-0.55, -0.38, -0.2, -0.01]}, "conductivity_mass_in_electron_masses": {"300 K": [3.2, 3.2, 3.3, 4.3], "600 K": [4.8, 4.8, 4.9, 5.7], "900 K": [6.7, 6.7, 6.8, 7.5]}, "seebeck_mass_in_electron_masses": {"300 K": [3.0, 3.0, 3.0, 3.9], "600 K": [3.7, 3.7, 3.7, 4.0], "900 K": [3.8, 3.8, 3.8, 3.9]}, "highest_power_factor_over_relaxation_time_1e10_W_per_m_K2_s": {"300 K": 7.4, "600 K": 16, "900 K": 19}, "doping_at_that_power_factor_per_cm3": {"300 K": 1e+21, "600 K": 1e+21, "900 K": 1e+21}, "seebeck_coefficient_at_that_power_factor_microvolt_per_K": {"300 K": 106, "600 K": 178, "900 K": 222}, "gap_of_these_bands_eV": 3.38}, "structure": {"cell": {"a": 5.193, "c": 5.425}, "sites": [["Sr", "1a", 0, 0, 0], ["Pd", "1d", "1/3", "2/3", 0.5], ["Te", "1f", "2/3", "1/3", 0.5], ["O", "6l", 0.3756, 0.0094, 0.7004]], "relaxed_in": "r²SCAN", "starting_structure": "a calculated one, made by putting other elements into a structure from the Materials Project or the Crystallography Open Database and relaxing it with the learned potential PET-OMat"}, "ground_state": {"method": "r²SCAN", "program": "dft", "energy_above_hull_meV_per_atom": 0, "magnetic_order": "none"}, "notes_on_the_results": {"notes": ["The bands are r²SCAN's, corrected by a fit to HSE06's own levels at 43 k-points. Near the edges the fit misses a point that is left out of it by about 4 meV, on average.", "The bands have a gap of 3.38 eV, against a gap of 2.07 eV in r²SCAN with spin–orbit coupling.", "Within 0.3 eV of their top, the valence bands have maxima at a point near k = (0.33, 0.33, 0.03) (2 valleys, in one spin–orbit branch), at a point near k = (0.33, 0.33, 0.03) (2 valleys, in one spin–orbit branch, 0.10 eV lower), at a point near k = (0.33, 0.33, 0.31) (2 valleys, in one spin–orbit branch, 0.24 eV lower) and at a point near k = (0.33, 0.33, 0.26) (2 valleys, in one spin–orbit branch, 0.26 eV lower). Here k is in the reciprocal axes of the conventional cell. Valleys with a barrier of under 15 meV between them count as one. Where the coupling parts the spins, a valley that is named for a point may lie beside it.", "The highest power factor is sought among the dopings of 10¹⁷ to 10²¹ per cm³ that give the coefficient the carriers' own sign, and leave the Fermi level within 0.5 eV of the gap. At 300, 600 and 900 K it is still rising at one of those limits."]}, "run_times": {"this_property": ["r²SCAN+SOC single point with band energies, 2 runs (9 atoms, 81 k-points): 7 s (bands at 50 k-points) and 18 s (bands at 44 k-points) on 16 vCPUs.", "r²SCAN+SOC single point with band energies, 2 runs (9 atoms, 81 k-points): 16 s (bands at 4 k-points) and 26 s (bands at 13 k-points) on 4 vCPUs (Intel Xeon).", "Gaussian-process model of a hybrid's correction to the bands, 3 runs: 1 s each on 4 vCPUs (AMD EPYC), summing to 3 s.", "HSE06+SOC single point with band energies, 2 runs (9 atoms, 4×4×4 k-mesh, light settings): 81 s (bands at 12 k-points) and 2.9 min (bands at 18 k-points) on 16 vCPUs.", "BoltzTraP2, band interpolation and Boltzmann transport (9 atoms, 14 bands, 62 irreducible k-points): 10 s on 4 vCPUs (AMD EPYC).", "BoltzTraP2, band interpolation and search for valleys (9 atoms, 14 bands, 62 irreducible k-points): 2 s on 4 vCPUs (AMD EPYC).", "Together these used 78 vCPU-minutes."]}}